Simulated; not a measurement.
{"formula": "C4H6N4O4", "space_group": "P-1", "property": "electric field gradients and quadrupole couplings", "method": {"name": "r²SCAN+rVV10", "program": "dft", "known_error": "In our tests on 74 crystals, 83 quadrupole couplings of various elements lay typically 10% from the measured ones, and within 25% four times in five, though small ones can be far off."}, "notes": ["The gradients are for atoms at rest. Vzz is the tensor's principal value of largest size. A coupling is the size of eQVzz/h, for the isotope's tabulated quadrupole moment Q (Stone, IAEA, INDC(NDS)-0833, 2021). A site's number counts its element's sites in the structure's order.", "Our tests had no ²H, and no ¹⁴N in a molecule. Where water or a CH₃, NH₃ or NH₄ group turns, a measured coupling is an average, and can be far smaller."], "caution": "Some of these results are doubtful; see the notes after them.", "values": {"sites": {"C1": {"Vzz_1e21_V_per_m2": 3.11, "asymmetry": 0.82}, "C2": {"Vzz_1e21_V_per_m2": 0.7, "asymmetry": 0.61}, "C3": {"Vzz_1e21_V_per_m2": 3.29, "asymmetry": 0.8}, "C4": {"Vzz_1e21_V_per_m2": 2.64, "asymmetry": 0.38}, "H1": {"Vzz_1e21_V_per_m2": 2.6, "asymmetry": 0.23, "isotope": "2H", "quadrupole_coupling_size_MHz": 0.18, "highest_NQR_line_MHz": 0.145}, "H2": {"Vzz_1e21_V_per_m2": 3.11, "asymmetry": 0.04, "isotope": "2H", "quadrupole_coupling_size_MHz": 0.215, "highest_NQR_line_MHz": 0.163}, "H3": {"Vzz_1e21_V_per_m2": 3.04, "asymmetry": 0.03, "isotope": "2H", "quadrupole_coupling_size_MHz": 0.21, "highest_NQR_line_MHz": 0.159}, "H4": {"Vzz_1e21_V_per_m2": 2.51, "asymmetry": 0.22, "isotope": "2H", "quadrupole_coupling_size_MHz": 0.173, "highest_NQR_line_MHz": 0.139}, "H5": {"Vzz_1e21_V_per_m2": 3.12, "asymmetry": 0.02, "isotope": "2H", "quadrupole_coupling_size_MHz": 0.216, "highest_NQR_line_MHz": 0.163}, "H6": {"Vzz_1e21_V_per_m2": 2.06, "asymmetry": 0.01, "isotope": "2H", "quadrupole_coupling_size_MHz": 0.142, "highest_NQR_line_MHz": 0.107}, "O1": {"Vzz_1e21_V_per_m2": -14.6, "asymmetry": 0.38, "isotope": "17O", "quadrupole_coupling_size_MHz": 9.03, "highest_NQR_line_MHz": 2.64}, "O2": {"Vzz_1e21_V_per_m2": -14.0, "asymmetry": 0.39, "isotope": "17O", "quadrupole_coupling_size_MHz": 8.68, "highest_NQR_line_MHz": 2.53}, "O3": {"Vzz_1e21_V_per_m2": -22.7, "asymmetry": 0.49, "isotope": "17O", "quadrupole_coupling_size_MHz": 14.0, "highest_NQR_line_MHz": 4.04}, "O4": {"Vzz_1e21_V_per_m2": -13.0, "asymmetry": 0.67, "isotope": "17O", "quadrupole_coupling_size_MHz": 8.04, "highest_NQR_line_MHz": 2.25}, "N1": {"Vzz_1e21_V_per_m2": -13.3, "asymmetry": 0.34, "Vzz_axis": "at 68° to its shortest bond (to O)", "isotope": "14N", "quadrupole_coupling_size_MHz": 6.59, "highest_NQR_line_MHz": 5.5}, "N2": {"Vzz_1e21_V_per_m2": -6.04, "asymmetry": 0.47, "Vzz_axis": "at 88° to the line to its nearest atom, an H", "isotope": "14N", "quadrupole_coupling_size_MHz": 2.98, "highest_NQR_line_MHz": 2.59}, "N3": {"Vzz_1e21_V_per_m2": -5.94, "asymmetry": 0.55, "Vzz_axis": "at 90° to the line to its nearest atom, an H", "isotope": "14N", "quadrupole_coupling_size_MHz": 2.94, "highest_NQR_line_MHz": 2.61}, "N4": {"Vzz_1e21_V_per_m2": -1.34, "asymmetry": 0.35, "Vzz_axis": "towards a neighbouring H", "isotope": "14N", "quadrupole_coupling_size_MHz": 0.662, "highest_NQR_line_MHz": 0.555}}}, "structure": {"cell": {"a": 4.726, "b": 7.287, "c": 9.61, "alpha": 102.34, "beta": 93.91, "gamma": 106.35}, "sites": [["C", "2i", -0.0021, 0.3806, 0.1766], ["C", "2i", 0.0097, 0.7427, 0.7228], ["C", "2i", 0.1438, 0.108, 0.2549], ["C", "2i", 0.3033, 0.2091, 0.0391], ["H", "2i", 0.1551, 0.42, 0.9827], ["H", "2i", 0.237, 0.126, 0.5834], ["H", "2i", 0.3576, 0.3433, 0.6992], ["H", "2i", 0.396, 0.9877, 0.114], ["H", "2i", 0.4254, 0.8087, 0.3248], ["H", "2i", 0.5159, 0.3068, 0.5456], ["O", "2i", 0.1284, 0.4911, 0.819], ["O", "2i", 0.1521, 0.9939, 0.3318], ["O", "2i", 0.3089, 0.6184, 0.5862], ["O", "2i", 0.4368, 0.1895, 0.9334], ["N", "2i", 0.164, 0.7407, 0.6101], ["N", "2i", 0.1592, 0.3476, 0.0641], ["N", "2i", 0.2887, 0.0945, 0.1345], ["N", "2i", 0.4231, 0.2429, 0.6271]], "relaxed_in": "r²SCAN+rVV10", "starting_structure": "a measured one from the Crystallography Open Database"}, "ground_state": {"method": "r²SCAN+rVV10", "program": "dft", "energy_above_hull_meV_per_atom": 169, "magnetic_order": "none"}, "notes_on_the_results": {"notes": ["By Löwdin's projections, N1's p orbital along the axis of Vzz holds 1.56 electrons, and the two across it 0.98 each on average; N2's p orbital along the axis of Vzz holds 1.56 electrons, and the two across it 1.25 each on average; N3's p orbital along the axis of Vzz holds 1.56 electrons, and the two across it 1.26 each on average. These counts move charge from anions to cations, so they compare only between sites with like neighbours, and to about 0.03 electron. In our tests such counts followed large changes of a gradient, but not always those of about 10%.", "Where the asymmetry is near 1, Vzz's sign and axis say little.", "The remaining notes are on the crystal's structure and ground state.", "Another structure of this formula, in space group R-3, made of separate C₂HO₄ and C₂H₅N₄ groups, lies 32 meV per atom below the crystal.", "In our tests on crystals of molecules, so narrow a gap in r²SCAN+rVV10 was typically 25 to 40% narrower than HSE06's, which may itself be too narrow."]}, "run_times": {"this_property": ["r²SCAN+rVV10 single point with electric field gradients (36 atoms, 140 k-points): 16 s on 16 vCPUs (AMD EPYC).", "r²SCAN+rVV10 single point (36 atoms, 140 k-points): 21 s on 16 vCPUs (AMD EPYC).", "Together these used 9.9 vCPU-minutes."]}}